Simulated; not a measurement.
{"property": "binding of a point defect to a dislocation", "host": "SiC", "host_structure": "zinc-blende", "dislocation": "Lomer edge dislocation", "burgers_vector": "1/2⟨110⟩, 3.08 Å long", "line": "⟨110⟩", "glide_plane": "{001}", "core": "Si core", "form": "5/7 ring (rings as seen along the line)", "defect": "Mo in place of Si", "series": ["Substitutes for Si, and its vacancy, at the Lomer edge dislocation (Si core) in 3C-SiC, by defect", "Mo in place of Si at the dislocations of 3C-SiC, by dislocation"], "definition": "The defect's energy in the perfect crystal less that at its best place found at the core, each over the same cell without it, so that a positive value means attraction. The defect is defined by the atoms added and removed, and may take any shape. The main value has the Fermi level at the middle of each method's own gap, and on each side the charge that HSE06 makes stable there, among those found. The cores' own bands keep their filling.", "cell": "A periodic cell of 560 atoms, 12.3 Å long along the line, has two straight dislocations of opposite sign. Each lies 15 Å from the nearest other, and the cell was strained to cancel its mean stress, except along the line. The two cores are chemically unlike. One dislocation takes the defect.", "method": "Plane-wave PAW DFT in our DFT code, at 0 K, with no vibrations or spin–orbit coupling. Every run has a cutoff of 330 eV (the middle of its fade, and below the program's default for many elements) and Gaussian smearing of 0.01 eV. r²SCAN relaxed the structures, at its own lattice. The values in HSE06 and a dielectric-dependent r²SCAN hybrid (15.3% exact exchange, which is 1/ε∞ in r²SCAN) are single points on those. Each supercell's energy follows our DFT code's search for lower electronic states, magnetic ones included. The reference is a perfect supercell of 576 atoms with the same length along the line. Forces are under 0.02 eV/Å, at the k-point (¼, ¼, ¼). Charged cells have Kumagai and Oba's correction, with r²SCAN's static permittivity (a mean of 9.8), and the two cells are aligned by the potential at the atoms farthest from the cores. A charge counts only where our own test finds its carriers bound to the defect, and not spread through the cell or along a core. A carrier that only a hybrid's own relaxation would trap is missed.", "search": "At the core the learned potential PET-MAD made 53 relaxations, from unlike sites and from random leaps. At each charge of the main search another learned potential relaxed 29 starts. DFT relaxed 14 structures: the lowest of those and some sites picked for their strain or bonding, and at other charges its own lowest and some with a bond opened. The perfect crystal was searched likewise, with 4 in DFT.", "known_errors": "This kind of calculation missed its small check against measurements. In Si, r²SCAN binds neutral O 44% and neutral B 90% more strongly than measured, and neutral Au 53% more weakly, though measurements average over sites. A weaker check of sites, mostly against images of nitride alloys, passed with 9 of 10: in eight cases in GaN, AlN and diamond (four from one experiment) r²SCAN puts the solute on the observed side of the core, as its size alone would, and in GaN it picks the dislocation that gathers more Al, but not the one that gathers more Mg. Binding energies in other hosts, and the charge levels, are unchecked. In 15 repeats, a cell with 1.8 times the atoms changed r²SCAN's binding by 0.025 eV (3%) on average, and by up to 0.08 eV (20%) for a charged dopant in GaAs. In 5, a longer line changed it by 0.016 eV (1%) on average. In 29 random cases, two searches from different seeds, one twice as wide and neither with exchanges of atoms, gave main values within 0.05 eV in 25. For a vacancy and an interstitial in SiC they differed by 0.6 and 0.7 eV (19 and 66%). In 6 cases the energy at some charge differed by over 0.1 eV, so the other charges and the levels are less sure. On 67 bindings in 14 semiconductors, r²SCAN in VASP differed by 0.024 eV (2%) on average, and at most by 0.18 eV (43%), for Cu in InP. That leaves out five in which VASP ended in another spin state, and those in which it gave no value. In 58 tests of r²SCAN, PBEsol and RPBE on small cells, these settings gave forces within 0.5% of those at 600 eV with the default cores.", "doubts": ["Some of these results are doubtful; see the notes after them."], "charge": {"at_the_core": 0, "in_the_perfect_crystal": 1}, "binding_energy_eV": {"r²SCAN": 1.41, "HSE06": 1.34, "dielectric-dependent r²SCAN hybrid": 1.5}, "agreement": "All find attraction. They span 0.16 eV, or 11% of their mean size.", "by_charge": {"+2": {"r²SCAN at the core": "4 C at 1.92–2.12 Å, 0.0 μB", "r²SCAN in the perfect crystal": "4 C at 1.95 Å, 0.0 μB", "binding_eV": {"r²SCAN": 1.4, "HSE06": 1.42}}, "+1": {"r²SCAN at the core": "4 C at 2.01–2.09 Å, 1.0 μB", "r²SCAN in the perfect crystal": "4 C at 1.99 Å, 1.0 μB", "binding_eV": {"r²SCAN": 1.38, "HSE06": 1.34}}, "0": {"r²SCAN at the core": "4 C at 2.08–2.21 Å, 2.0 μB", "r²SCAN in the perfect crystal": "4 C at 2.03 Å, 2.0 μB", "binding_eV": {"r²SCAN": 1.49, "HSE06": 1.49}}, "−1": {"r²SCAN at the core": "leaves electrons in a band", "r²SCAN in the perfect crystal": "not calculated"}, "−2": {"r²SCAN at the core": "leaves electrons in a band", "r²SCAN in the perfect crystal": "leaves electrons in a band"}}, "charge_levels": {"about": "Transitions between the charges that count, in eV above the perfect crystal's valence edge, so with no shallow, hydrogen-like ones. HSE06 has only the charges that r²SCAN makes stable, or nearly so, in or near its gap, at the core or in the crystal. The core's are given only within the window in which the clean core stays neutral, as judged by the clean array's bands and by opening a bond to trap two carriers.", "r²SCAN": {"crystal's_gap": 1.72, "in_the_perfect_crystal": {"+2/+1": 0.38, "+1/0": 0.94}, "window": [0.34, 1.66], "at_the_core": {"+2/+1": 0.41, "+1/0": 0.83}, "binding_eV_with_the_Fermi_level_at_the_window's_ends": [1.4, 1.49]}, "HSE06": {"crystal's_gap": 2.23, "in_the_perfect_crystal": {"+2/+1": 0.61, "+1/0": 1.27}, "window": [0.34, 2.18], "at_the_core": {"+2/+1": 0.69, "+1/0": 1.11}, "binding_eV_with_the_Fermi_level_at_the_window's_ends": [1.42, 1.49]}}, "by_place": {"about": "r²SCAN's binding at each unlike place that it relaxed, with the charge 0 there and in the perfect crystal. ", "columns": ["x from the core's middle (Å)", "y", "the clean site's volume (% over the crystal's)", "nearest atoms", "binding (eV)"], "rows": [[-1.7, 0.3, 14.5, "4 C at 2.08–2.21 Å", 1.49], [0.0, 2.4, 12.6, "4 C at 2.04–2.15 Å", 1.41], [-3.2, 2.6, 5.4, "4 C at 2.05–2.10 Å", 0.62], [-7.8, 4.9, 0.0, "4 C at 2.02–2.05 Å", 0.06, "between the dislocations"], [-1.5, -2.2, 13.5, "3 C at 1.83–2.08 Å, with 0 μB, for 2 in the crystal", -0.43], [0.0, -4.5, -11.1, "4 C at 1.98–1.99 Å", -1.06]]}, "structures_in_r²SCAN": {"about": "Of the main states. Atoms are given in Å from the guest, with z along the line, and at the core y normal to {001}. The crystal's nearest neighbours are 1.89 Å apart. A Löwdin charge depends on its basis, and suits only a comparison of the two places.", "clean_core": {"period_ang": 3.08, "in_6.16_ang_of_line": {"rings_of_3_4_5_or_7_atoms": {"5": 4, "7": 4}, "atoms_without_their_four_usual_neighbours": {"Si bonded to 3 C and 1 Si": 4}}, "shortest_and_longest_bonds_ang": {"Si–C": [1.8, 2.18], "Si–Si": [2.3, 2.3]}, "least_and_greatest_bond_angle_deg": [97, 129]}, "at_the_core": {"ang_from_the_core's_middle": 1.8, "side": "level with its middle", "clean_site's_Voronoi_volume_percent_over_the_crystal's": 14.5, "clean_site's_neighbours": {"C": 4}, "electron's_potential_energy_at_the_clean_site_over_the_far_atoms'_eV": -0.41, "nearest_atoms": "4 C at 2.08–2.21 Å", "ang_off_its_site": 0.21, "host_atoms_that_moved_over_0.3_bonds": 0, "Lowdin_charge_e": 0.99, "moment_added_to_the_cell_muB": 2.0, "guest's_Hirshfeld_moment_muB": 1.57, "atoms": ["Mo 0.00 0.00 0.00", "C -0.63 -1.15 -1.61", "C -0.63 -1.15 1.61", "C -1.72 1.19 0.00", "C 1.96 1.00 0.00", "Si 0.57 -2.52 -1.54", "Si 0.57 -2.52 1.54", "Si -0.25 -0.05 -3.09", "Si -0.25 -0.05 3.09", "Si -1.54 2.28 -1.54", "Si -1.54 2.28 1.54", "Si 1.81 2.13 -1.55", "Si 1.81 2.13 1.55"]}, "in_the_perfect_crystal": {"nearest_atoms": "4 C at 1.99 Å", "ang_off_its_site": 0.0, "host_atoms_that_moved_over_0.3_bonds": 0, "Lowdin_charge_e": 1.1, "moment_added_to_the_cell_muB": 1.0, "guest's_Hirshfeld_moment_muB": 0.74, "charge_correction_eV": 0.11, "atoms": ["Mo 0.00 0.00 0.00", "C -1.89 -0.64 0.00", "C -0.03 1.99 0.00", "C 0.96 -0.68 -1.61", "C 0.96 -0.68 1.61", "Si -0.01 0.01 3.11", "Si -0.01 0.01 -3.11", "Si 1.81 2.54 0.00", "Si -1.79 -2.55 0.00", "Si 2.72 0.01 1.55", "Si 0.90 -2.57 -1.55", "Si -0.91 2.55 1.57", "Si -2.71 0.01 -1.57", "Si 2.72 0.01 -1.55", "Si 0.90 -2.57 1.55", "Si -2.71 0.01 1.58", "Si -0.91 2.55 -1.58"]}}, "notes_on_the_results": {"doubts": ["So whatever happens over about 5 Å from a core may owe more to the cell than to a lone dislocation."]}, "run_times": ["r²SCAN relaxation of the host alone in the dipole's cell, with a search for lower electronic states, in our DFT code (560 atoms): 261 s on 16 vCPUs (AMD EPYC).", "a search of a defect's sites and shapes, with the learned potential PET-MAD, 2 runs (560 to 576 atoms): 165 to 318 s each on 16 vCPUs (AMD EPYC, Intel Xeon).", "r²SCAN relaxation of the defect in the dipole's cell, with a search for lower electronic states, in our DFT code, 14 runs (560 atoms): 31 to 103 s each on one H100.", "relaxations with a learned potential, and not DFT, 9 runs (560 to 576 atoms): 5 to 9 s each on one shared H100.", "HSE06 single point of the defect in the dipole's cell, with a search for lower electronic states, in our DFT code, 3 runs (560 atoms): 40 to 47 s each on one H100.", "HSE06 single point of the host alone in the dipole's cell, with a search for lower electronic states, in our DFT code (560 atoms): 32 s on one H100.", "r²SCAN relaxation of carriers that the clean core traps, in the dipole's cell, with a search for lower electronic states, in our DFT code, 2 runs (560 atoms): 277 to 365 s each on 16 vCPUs (AMD EPYC).", "dielectric-dependent r²SCAN hybrid single point of the defect in the dipole's cell, with a search for lower electronic states, in our DFT code (560 atoms): 56 s on one H100.", "dielectric-dependent r²SCAN hybrid single point of the host alone in the dipole's cell, with a search for lower electronic states, in our DFT code (560 atoms): 39 s on one H200.", "r²SCAN relaxation of the host alone in the perfect supercell, with a search for lower electronic states, in our DFT code (576 atoms): 245 s on 16 vCPUs (AMD EPYC).", "r²SCAN relaxation of the defect in the perfect supercell, with a search for lower electronic states, in our DFT code, 4 runs (576 atoms): 24 to 80 s each on one H100.", "HSE06 single point of the defect in the perfect supercell, with a search for lower electronic states, in our DFT code, 3 runs (576 atoms): 34 to 55 s each on one H100.", "HSE06 single point of the host alone in the perfect supercell, with a search for lower electronic states, in our DFT code (576 atoms): 29 s on one H200.", "dielectric-dependent r²SCAN hybrid single point of the defect in the perfect supercell, with a search for lower electronic states, in our DFT code (576 atoms): 76 s on one H100.", "dielectric-dependent r²SCAN hybrid single point of the host alone in the perfect supercell, with a search for lower electronic states, in our DFT code (576 atoms): 36 s on one H200."]}